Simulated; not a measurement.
{"formula": "La3Pt2", "space_group": "R-3m", "property": "magnetic ground state among collinear orders", "method": {"name": "r²SCAN+rVV10", "program": "dft", "known_error": "On metals with no moment on V to Ni or in an f shell in our tests, it told rightly whether a magnet has a net moment or is an antiferromagnet in 4 of 7, gave moments to 7 of 18 that have no magnetic order, and made weak magnets' moments several times too large. Its competing phases and elements may have used any of our builds. Put on one zero, their energies agreed within 0.13 meV per atom in nine of ten, but about one magnetic run in fifty ended in another state."}, "notes": ["The moments are spins alone, and a site's is that within a sphere whose radius is about 0.4 of its atom's shortest bond.", "A label such as La2 counts that element's sites, in the structure's order.", "The polarisation is averaged over about 0.1 eV.", "The values leave out spin–orbit coupling."], "caution": "Some of these results are doubtful; see the notes after them.", "structure": {"cell": {"a": 4.235, "c": 30.408}, "sites": [["La", "3a", 0, 0, 0], ["La", "6c", 0, 0, 0.2242], ["Pt", "6c", 0, 0, 0.3916]], "relaxed_in": "r²SCAN+rVV10", "starting_structure": "a calculated one from the Alexandria database"}, "values": {"magnetic_order": "ferromagnetic", "kind_of_order_is_decided_in_this_method": false, "net_moment_μB_per_formula_unit": 0.3, "magnetisation_T": 0.022, "site_moments_μB": {"La2": 0.04}, "spin_polarisation_at_fermi_level_percent": 10}, "ground_state": {"method": "r²SCAN+rVV10", "program": "dft", "energy_above_hull_meV_per_atom": 93}, "notes_on_the_results": {"notes": ["Another structure of this formula, one from the Materials Project in space group R-3, lies 86 meV per atom below the crystal.", "The magnetic order is undecided, since a rougher run with opposed spins, which are slight within the atomic spheres, ended near or below parallel spins and wasn't followed up. The values are for the lowest of the other states. DFT often gives a metal weak moments that the real one lacks, so this one's may not be real.", "No state is clearly lower than this one, of those found from seven collinear starts. One rougher run, whose opposed spins are slight within the atomic spheres, ended 1.6 meV per magnetic atom below parallel spins, and isn't counted among the other states. The atoms that count as magnetic here are 2/3 of the La.", "Its states at the Fermi level have no value with spin–orbit coupling, since the ground state and the further runs with it and without it don't all have the same net moment, which may or may not be the coupling's doing."]}}